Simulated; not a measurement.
{"formula": "Ce2MnO4", "space_group": "Fd-3m", "property": "effective masses", "method": {"name": "r²SCAN+U without spin–orbit coupling or phonons, as the bare bands' conductivity masses, averaged over each edge's carriers at 300 K", "program": "The DFT code and BoltzTraP2 26.3.1"}, "notes": ["The distance to the next band is the least at one k-point, among the states within 0.1 eV of the edge.", "The masses are averaged over magnetic domains.", "The moments are held in their order, which a real crystal may have lost at 300 K. Another order, even of nearly the same energy, can halve or double a heavy mass.", "These masses can depend strongly on the U, and with the same U two codes differed by a quarter in one of our tests. Real carriers in such a crystal may hop as small polarons, which are left out.", "The remaining notes are on the crystal's structure and ground state.", "In our tests on oxides, the gap in r²SCAN with a U missed measured ones by 0.5 eV on average, and was about as often too wide as too narrow.", "r²SCAN+U can choose the wrong magnetic order, or give one to a crystal that really has none."], "caution": "Some of these results are doubtful; see the notes after them.", "values": {"electron_mass_mₑ": 0.57, "electron_density_of_states_mass_mₑ": 0.55, "effective_density_of_conduction_states_at_300_K_per_cm3": 1e+19, "conduction_bottom_at": "Γ", "distance_to_the_next_conduction_band_of_its_spin_eV": 0.67, "hole_mass_mₑ": 9.7, "hole_density_of_states_mass_mₑ": 18, "effective_density_of_valence_states_at_300_K_per_cm3": 1.9e+21, "valence_top_at": "Γ", "distance_to_the_next_valence_band_of_its_spin_eV": 0.12}, "structure": {"origin_choice": 2, "cell": {"a": 9.771}, "sites": [["Ce", "16c", 0, 0, 0], ["Mn", "8b", 0.375, 0.375, 0.375], ["O", "32e", 0.2459, 0.2459, 0.2459]], "relaxed_in": "r²SCAN+U (U = 1 eV on Ce and 1.7 eV on Mn)", "starting_structure": "a calculated one from the Open Quantum Materials Database"}, "ground_state": {"method": "r²SCAN+U", "program": "dft", "energy_above_hull_meV_per_atom": 224, "magnetic_order": "antiferromagnetic", "kind_of_order_is_decided_in_this_method": false}, "notes_on_the_results": {"notes": ["The gap of these bands, 0.57 eV, is well under HSE06's, 1.88, but HSE06 can overstate the gaps of such compounds, so either may be the nearer.", "The real crystal may be a metal, without these band edges.", "The conduction band may be cerium's 4f, which r²SCAN misplaces.", "The remaining notes are on the crystal's structure and ground state.", "One compound that might be among its lowest competing phases, Ce₁₆O₂₇ (from the Materials Project, space group P1, with 86 atoms in its primitive cell), went uncalculated, so the energy above the hull may be too low.", "The lowest calculated mixture of competing phases rests on the fitted energy of Mn, with which that metal's compounds are usually off by 0.1 eV for each of its atoms, and seldom by over 0.3. Alloys and other metal-rich compounds of Mn are left out in r²SCAN+U, and one of them might lower the mixture.", "The magnetic order is undecided, since the lowest states are too close to rank with confidence.", "The gap depends on the order: in r²SCAN+U and on the same k-points, another state, with a net moment of 1.0 μB per formula unit, has a gap that is 0.08 eV narrower."], "on_the_method": {"known_error": "We have no test on magnets or on bands as narrow as its holes', whose masses depend strongly on the functional and the U, and whose real carriers often hop as small polarons."}}, "run_times": {"this_property": ["r²SCAN+U single point with band energies, 6 runs (14 atoms, 6×6×6 k-mesh, spin-polarised): from 83 s (bands at 320 k-points) to 3.4 min (bands at 254 k-points) on 16 vCPUs, summing to 12 min.", "BoltzTraP2, band interpolation and Boltzmann transport (14 atoms, 6 bands, 367 irreducible k-points): 6 s on 4 vCPUs (Intel Xeon).", "Together these used 3.1 vCPU-hours."]}}